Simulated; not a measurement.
{"formula": "Cs2SrU3Se8", "space_group": "R3m", "property": "band gap", "method": {"name": "HSE06, without phonons or spin–orbit coupling", "program": "dft", "known_error": "We have no test on such magnets, and in our tests on four magnetic dioxides of actinides HSE06 missed the measured gap by 0.3 eV on average."}, "notes": ["The least direct gap is taken within one spin.", "HSE06's band edges were sought on its k-mesh, at points where the ground state's bands lie at or near their edges, and where its own levels pointed to a narrower gap. So a place that symmetry doesn't fix is usually taken from those bands, and is only rough.", "Spin–orbit coupling, which is left out, splits a partly filled f shell, and may change this gap markedly.", "Coordinates of k are in the reciprocal axes of the conventional cell.", "The remaining notes are on the crystal's structure and ground state.", "A partly filled 5f shell has several states in r²SCAN, and a calculation can end in one that is up to 0.1 eV per atom above the lowest, with another gap and another ranking of the magnetic orders.", "The ground state's moments on uranium are the spins alone, without the orbital moments that spin–orbit coupling brings. The real moments on uranium, and their order, may be quite different, or they may vanish.", "r²SCAN puts the filled 5f levels of uranium too high and the empty ones too low, so the real gap may be much wider than r²SCAN's.", "r²SCAN+rVV10 can choose the wrong magnetic order, or give one to a crystal that really has none."], "caution": "Some of these results are doubtful; see the notes after them.", "values": {"band_gap_eV": 2.28, "gap_type": "indirect", "valence_top_at": "Γ", "conduction_bottom_at": "near k = (0.33, 0.33, 0.5)", "least_direct_gap_eV": 2.47, "least_direct_gap_at": "zone-boundary point k = (0, 0, 1.5)", "band_gap_with_spin_orbit_eV": null}, "structure": {"cell": {"a": 8.518, "c": 26.406}, "sites": [["Cs", "3a", 0, 0, 0], ["Cs", "3a", 0, 0, 0.3473], ["Sr", "3a", 0, 0, 0.5072], ["U", "9b", 0.1647, 0.8353, 0.8309], ["Se", "3a", 0, 0, 0.2186], ["Se", "3a", 0, 0, 0.773], ["Se", "9b", 0.1586, 0.8414, 0.1075], ["Se", "9b", 0.1826, 0.8174, 0.5581]], "relaxed_in": "r²SCAN+rVV10", "starting_structure": "a calculated one from the Alexandria database"}, "ground_state": {"method": "r²SCAN+rVV10", "program": "dft", "energy_above_hull_meV_per_atom": 41, "band_gap_eV": 0.41, "band_gap_with_spin_orbit_eV": 0.34, "magnetic_order": "ferromagnetic", "kind_of_order_is_decided_in_this_method": false}, "notes_on_the_results": {"notes": ["Both edges belong to the majority spin.", "HSE06's state is the lower of two that were found with the d or f orbitals filled differently, by 5 meV per atom.", "HSE06 with spin–orbit coupling isn't set up here for magnets. The change that the coupling makes in r²SCAN+rVV10 would leave a gap of 2.21 eV, but what it does to this partly filled shell there needn't hold in HSE06.", "The remaining notes are on the crystal's structure and ground state.", "The magnetic order is undecided, since the lowest states are too close to rank with confidence."]}, "run_times": {"this_property": ["HSE06 single point with band energies (14 atoms, 16 k-points, bands at 3 k-points, spin-polarised): 6.4 min on 16 vCPUs (AMD EPYC).", "HSE06 single point with band energies (14 atoms, 16 k-points, bands at 3 k-points, spin-polarised): 7.2 min on 32 vCPUs (Intel Xeon).", "PBEsol+U single point, 2 runs (14 atoms, 9 k-points, spin-polarised): 39 s to 6.4 min each on 4 vCPUs (Intel Xeon).", "PBEsol+U search for the lowest filling of the orbitals (14 atoms, 9 k-points, spin-polarised, light settings): 7.8 min on 4 vCPUs (Intel Xeon).", "Together these used 6.6 vCPU-hours."]}}